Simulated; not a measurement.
{"formula": "SrS", "space_group": "Fm-3m", "property": "the electronic and static permittivities, Born charges and optical vibrations at Γ", "method": {"name": "the dielectric response, starting from the crystal as relaxed in PBE", "program": "our DFT code", "run_in": "PBE", "as_run": ["Our DFT code calculated the response to a field and the vibrations at Γ by perturbation theory in PBE, for the relaxed crystal."], "by_quantity": ["birefringence: PBE, of the electrons alone, at long wavelengths; in size", "refractive index: PBE, of the electrons alone, at long wavelengths"], "in_general": "Perturbation theory gives the electronic permittivity and, except in most magnets, the Born charges. Where it can't take the ground state's functional, another stands in. Harmonic vibrations give the ions' part. Against measurements, r²SCAN's electronic permittivity was typically 5% off (HSE06's 2%), at worst 31% high or 66% low, and the top frequency 3%. Across 120 crystals, r²SCAN's static permittivity was typically 4% off below 20, and 21% above. Our DFT code gives the electrons' response and force constants. A repeat uses VASP. Our own scripts take slopes where runs give only forces or Berry phases, impose symmetry and sum rules, find the modes, and apply Gonze and Lee's formulas."}, "notes": ["Our DFT code calculated the response to a field and the vibrations at Γ by perturbation theory in PBE, for the relaxed crystal."], "structure": {"cell": {"a": 6.057}, "sites": [["Sr", "4a", 0, 0, 0], ["S", "4b", 0.5, 0.5, 0.5]], "relaxed_in": "PBE", "starting_structure": "a measured one from the Crystallography Open Database"}, "values": {"electronic_permittivity": 4.63, "static_permittivity": 11.9, "refractive_index": 2.152, "birefringence": 0, "lowest_optical_vibration_at_Γ_in_cm⁻¹": 172, "highest_vibration_at_Γ_without_the_longitudinal_shift_in_cm⁻¹": 172, "highest_vibration_at_Γ_with_the_longitudinal_shift_in_cm⁻¹": 277}, "notes_on_the_results": {"notes": ["Electronic permittivity ε∞, with the ions held: 4.63. Well below the gap and above the vibrations, the mean gives a refractive index of 2.152.", "Born charges in e, as means over directions: Sr +2.40, S −2.40.", "Static permittivity, with the ions free and the cell held: 11.9. The ions' part comes from the vibration at 172 cm⁻¹, whose kinetic energy is 73% S and 27% Sr.", "Optical vibrations at Γ, without the longitudinal shift, in cm⁻¹: 172* (×3). Those marked * are infrared-active. With the field that a long polar wave brings, the highest frequency in any direction is 277 cm⁻¹."]}, "run_times": {"this_calculation": ["Our DFT code, PBE DFPT Γ-point phonons, permittivity and Born charges with their ground state (2 atoms, 7×7×7 k-mesh, 8×8×8 k-mesh for the field's response in a reduced basis): 7 s on 4 vCPUs (AMD EPYC)."]}}